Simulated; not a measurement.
{"formula": "BaRu2Ga2C", "space_group": "P4/mmm", "property": "Mössbauer parameters", "of": {"nucleus": "99Ru"}, "method": {"name": "r²SCAN", "program": "dft", "known_error": "In our tests its isomer shifts missed 11 measured ones by 0.06 mm/s on average, of a range of 1.9."}, "notes": ["The parameters are for atoms at rest. Velocities are for the γ ray of 89.4 keV. The coupling is eQVzz, for the excited level's tabulated quadrupole moment Q of +231 mb (Stone, IAEA, INDC(NDS)-0833, 2021).", "The isomer shift is against Ru metal, from the density at the nucleus by a straight line that is fitted to the measured shifts of 11 sites. Four of those are complex ions, which we calculated in salts of our own choice. We haven't compared this nucleus's calculated couplings with measured ones."], "structure": {"cell": {"a": 4.121, "c": 6.136}, "sites": [["Ba", "1a", 0, 0, 0], ["Ru", "2e", 0, 0.5, 0.5], ["Ga", "2h", 0.5, 0.5, 0.2468], ["C", "1b", 0, 0, 0.5]], "relaxed_in": "r²SCAN", "starting_structure": "a calculated one from the Alexandria database"}, "values": {"sites": {"Ru": {"isomer_shift_mm_per_s": -0.39, "quadrupole_coupling_mm_per_s": -0.27, "Vzz_1e21_V_per_m2": -3.51, "asymmetry": 0.71, "Vzz_axis": "at right angles to c (towards a neighbouring C)"}}}, "ground_state": {"method": "r²SCAN", "program": "dft", "energy_above_hull_meV_per_atom": 29, "magnetic_order": "none"}, "notes_on_the_results": {"notes": ["By Löwdin's projections, Ru's d orbitals hold 7.28 electrons, and dxy + dx²−y² − (dxz + dyz)/2 − dz² is +0.55, with z along the axis of Vzz. These counts move charge from anions to cations, so they compare only between sites with like neighbours, and to about 0.03 electron. A positive imbalance makes Vzz more positive, but uneven p orbitals, which aren't counted, often outweigh it."]}, "run_times": {"this_property": ["r²SCAN single point with electric field gradients (6 atoms, 3,600 k-points): 11 s on 16 vCPUs (AMD EPYC).", "r²SCAN single point with electric field gradients (6 atoms, 1,694 k-points): 10 s on 4 vCPUs (AMD EPYC).", "r²SCAN single point (6 atoms, 810 k-points): 15 s on 4 vCPUs (Intel Xeon).", "Together these used 4.6 vCPU-minutes."]}}